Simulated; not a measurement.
{"film": "amorphous In–Ga–Zn oxide (In:Ga:Zn = 2:3:1)", "defect": "one H in an oxygen vacancy", "method": "Plane-wave PAW DFT in VASP 6.6.1, with the potentials In_d, Ga_d_GW, Zn, O and H, at 450 eV, in a periodic amorphous cell of about 72 metal atoms, made self-consistent at the one k-point (¼, ¼, ¼). Each run begins with a rough one in PBEsol, which in a charged cell gives a BRMIX warning, as it starts from neutral atoms. Every run is a single point at a structure that r²SCAN relaxed in our DFT code, in a cell that a learned potential had quenched. A defect's structure is a minimum from a search about one site. It needn't be the lowest there, nor its charge the stable one. The cell has one defect for about 100 O, and a uniform background cancels any charge. Its O are matched to the perfect film's by the least movement, which also names any vacant site, and a distance from the defect is from the nearest of that site and its H. r²SCAN and LAK are meta-GGAs, and HSE06 is a screened hybrid. A shift is a core electron's binding energy, as XPS sees it, less its element's mean in the perfect cell. An initial-state shift has no hole, and is that of the depth of r²SCAN's 1s level, for the metals too. A shift with the hole comes from the cost in total energy of taking an electron from one atom's O 1s, In 3d, Ga 2p or Zn 2p shell and out of the cell, while the valence electrons relax, without spin, and the atoms and the other core electrons are held. That cost less the 1s level's depth is set against its mean over eight O, or two atoms of that metal, drawn at random from the perfect cell, and the difference is added to the initial-state shift. A defect's cell is aligned with the perfect one on the levels of the half of the atoms that lie furthest from the defect. The atoms described are any hydroxyl's O, the nearest metal to any H on metal and, where electrons are trapped, the nearby metal or pair of metals whose spheres gain most s electrons in r²SCAN. Beside an H, those must also match the metals that hold the electrons in our DFT code. If that leaves no O or no metal, the most changed one is added, which is that within 4 Å whose 1s level the defect moves most, up or down. In, Ga and Zn count as bonded to O within 2.65, 2.35 and 2.5 Å, and to H within 2.45, 2.2 and 2.25, and H to O within 1.3.", "film's_making": "The film is modelled by 8 cubic, periodic and stoichiometric cells of 174 atoms, with no surface and no hydrogen of their own. A learned potential cooled each from a melt, at 10 K/ps from 1,900 to 700 K, at no pressure. r²SCAN relaxed the cells to zero pressure, though a cube keeps a shear stress of about 1 GPa, and aged them: it put a vacancy (neutral, and +2) or a proton at each O, or a hydride beside each metal atom, relaxed, undid that and relaxed again, and kept any form that was over 0.04 eV lower with no O–O or metal–metal bond. A wider search can still find lower ones. A sputtered or ALD film isn't made so, and its structure may differ.", "known_errors": "An initial-state shift can have the wrong sign beside a defect: in our first 450 or so defects, r²SCAN's hole added 0.4 to 1.0 eV at a hydroxyl, and took 0.3 to 1.0 eV from a metal with trapped electrons, 0.2 ± 0.1 from a hydride's metal and 0.1 ± 0.2 from an O beside a vacancy. Beside a charged defect that was alone, with no free carriers, the shifts would be roughly 0.2 eV higher for each positive charge and lower for each negative one, which can be 100% of them, and that isn't added. The few drawn atoms leave the zero of the shifts with a hole unsure by about 0.04 eV, or 8% of a shift of 0.5 eV. In five defects' cells, a cutoff of 600 eV or four k-points moved r²SCAN's shifts by at most 0.01 eV, or 2% of their mean size. Between gases, such shifts were within about 5% of those of PySCF with all electrons, though each metal had only two or three gases. No larger cell was tried, and no second code has repeated a film.", "lab_check": "Against hydroxyls' measured O 1s shifts in eight crystalline hydroxides and oxyhydroxides, r²SCAN's were 14% (0.16 eV) off on average, mostly too small, which passes our bar of 25%. LAK's and HSE06's were 12% off. In amorphous InGaZnO₄, ZnGa₂O₄ and ZnAl₂O₄, seven separations of O 1s from a metal's line, less the same in that metal's own oxide, were 92% (0.23 eV) off in r²SCAN, which misses that bar, though the sources themselves scatter by 0.1 to 0.3 eV. The shifts of metal–metal bonds in GaSe and InSe had the right sign and were 33% too small, but are too few for a test. No shift at a vacancy or a hydride was checked.", "series": "XPS shifts: single H atoms in oxygen vacancies in amorphous In–Ga–Zn oxide (In:Ga:Zn = 2:3:1)", "cell": {"name": "cell 5, site 122", "atoms_with_no_defect": "In24 Ga36 Zn12 O102", "side_Å": 12.95, "film's_density_g/cm³": 5.81}, "charge": "+1", "hydrogen_is": "H on metal", "metals_about_the_vacant_site_in_the_perfect_film": "InGa2", "atoms_within_4_Å_of_the_defect_or_described_below,_by_their_numbers_in_this_cell,_xyz_in_Å": "the vacant site: 0.00 -0.39 0.19; H 173: 0.00 0.00 0.00; Ga 28: 1.39 -0.49 -0.68; O 134: 0.66 -2.37 -0.63; In 4: -2.51 -0.20 0.00; O 76: -0.12 -1.68 2.42; O 124: 2.30 1.34 -0.11; O 164: -1.96 1.92 -0.24; Ga 33: 1.07 -0.37 2.76; Ga 57: 0.44 -2.96 1.18; O 152: 1.54 0.12 -2.45; O 166: -2.14 0.50 2.04; O 114: 2.51 -0.81 1.76; In 20: -1.07 2.28 1.66; O 171: 0.69 1.47 2.67; O 122: -2.60 -2.10 1.01; O 86: 3.15 -1.26 -0.76; In 22: -0.92 2.78 -1.84; Ga 25: -0.23 -2.99 -2.14; O 168: 0.28 3.46 0.52; Zn 60: 1.95 2.72 1.17; Zn 61: -1.98 -1.58 2.95; O 88: -2.88 -1.17 -1.83; Ga 36: 0.23 -0.06 -3.72; O 99: -1.01 1.31 -3.44; O 155: -0.45 -1.77 -3.51; Ga 56: -2.21 -3.70 0.16", "about_this_form": ["The film doesn't go back once this defect is undone, so its changes include a lasting rearrangement."], "atoms": [{"line": "O 1s of atom 86", "is": "the most changed O within 4 Å", "neighbours_(and_how_many_O_each_metal_has)": "Ga at 1.80 Å (4 O), Ga at 1.92 Å (4 O), In at 2.21 Å (6 O)", "from_the_defect_Å": 3.4, "in_the_perfect_film": "Ga at 1.87 Å (5 O), Ga at 1.88 Å (4 O), In at 2.14 Å (6 O)", "moved_from_there_Å": 0.22, "initial-state_shift_in_r²SCAN_eV": -0.06, "of_which_the_change_from_the_perfect_film_eV": 0.46, "shift_with_the_hole_eV": {"r²SCAN": 0.02, "LAK": 0.04, "HSE06": 0.02}}, {"line": "Ga 2p of atom 28", "is": "the nearest metal to an H on metal", "neighbours": "O at 1.87, 1.92, 2.02 and 2.12 Å; H at 1.63 Å; nearest metal In at 3.02 Å", "from_the_defect_Å": 1.63, "in_the_perfect_film": "O at 1.84, 1.86, 1.88 and 1.94 Å; nearest metal Ga at 2.84 Å", "moved_from_there_Å": 0.32, "initial-state_shift_in_r²SCAN_eV": 0.3, "of_which_the_change_from_the_perfect_film_eV": 0.31, "shift_with_the_hole_eV": {"r²SCAN": 0.12, "LAK": 0.15, "HSE06": 0.09}}], "other_atoms_within_4_Å": {"columns": "the atom (and its neighbours), its distance from the defect in Å, its initial-state shift in r²SCAN, and the change in that from the perfect film, in eV", "rows": ["O 134 (Ga3) 2.24 0.62 0.43", "In 4 (5 O, was 6 O) 2.52 0.37 0.23", "O 76 (Ga2Zn) 2.57 0.51 -0.21", "O 124 (In2GaZn, was In2Zn) 2.67 0.20 0.30", "O 164 (In4) 2.75 0.39 0.02", "Ga 33 (4 O) 2.78 0.46 0.20", "Ga 57 (4 O) 2.79 0.10 -0.19", "O 152 (InGa2) 2.89 -0.03 0.03", "O 166 (In3Zn) 2.95 -0.08 0.07", "O 114 (InGa2) 2.99 0.23 0.27", "In 20 (5 O) 3.02 0.30 0.00", "O 171 (InGa2Zn) 3.13 1.09 0.09", "O 122 (In2GaZn) 3.22 0.29 0.06", "In 22 (5 O) 3.46 0.36 -0.03", "Ga 25 (4 O) 3.50 0.21 0.18", "O 168 (InGaZn) 3.51 0.18 0.01", "Zn 60 (4 O) 3.55 0.51 0.13", "Zn 61 (5 O) 3.60 0.21 0.09", "O 88 (InGaZn) 3.60 -0.68 0.11", "Ga 36 (4 O) 3.73 0.00 0.07", "O 99 (InGa2) 3.81 0.33 0.02", "O 155 (Ga2Zn) 3.96 0.02 0.09", "Ga 56 (4 O) 3.99 -0.26 -0.09"]}, "initial-state_shifts_in_r²SCAN_of_the_cell's_101_O": {"mean_change_from_the_perfect_film_of_the_14_within_4_Å_eV": 0.13, "greatest_eV": {"here": 1.1, "at_the_same_sites_in_the_perfect_film": 1.01}, "number_over_+0.8_eV": {"here": 2, "at_the_same_sites_in_the_perfect_film": 2}}, "rough_addition_to_the_shifts_beside_the_defect_if_it_were_alone,_with_no_background_or_free_carriers,_as_a_point_charge_in_the_film's_calculated_static_permittivity_eV": 0.2, "mean_seconds_for_one_hole_on_16_vCPUs,_with_the_last_two_starting_from_r²SCAN's_orbitals": {"the start in PBEsol": 238, "r²SCAN": 386, "LAK": 474, "HSE06": 2654}, "run_times": ["r²SCAN ground state, with core levels and field gradients, in VASP, 2 runs (174 atoms): 584 to 768 s each on 16 vCPUs (AMD EPYC, Intel Xeon).", "single points with a core hole in r²SCAN, then LAK, then HSE06, in VASP, 2 runs (174 atoms): 3,320 to 4,184 s each on 16 vCPUs (AMD EPYC, Intel Xeon).", "LAK ground state, with core levels and field gradients, in VASP (174 atoms): 729 s on 16 vCPUs (AMD EPYC).", "HSE06 ground state, with core levels and field gradients, in VASP (174 atoms): 3,194 s on 16 vCPUs (AMD EPYC)."]}